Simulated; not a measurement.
{"series": "Ions by the loss of H from SiHₙ(OEt), in the gas", "what_changes": "the number of H ligands, n", "about": "These values are gathered from the members' own records, and the series may have further members that aren't given here. A pair of members is compared in the methods that have both. The methods disagree on it if two put it in opposite orders, each by more than any stated margin, and it's otherwise too close to tell if one is within that margin. Signs are counted likewise. A percentage is null where the mean size is within the margin. Agreement between methods doesn't show that they're right.", "quantities": [{"quantity": "the threshold at 0 K of dissociative attachment, with the electron on what is lost, in eV", "methods_and_checks": ["A threshold is the least energy that an electron has to bring for the parts at rest, with no barrier or resonance calculated, and a negative one means that the step gives out energy. Single points in PySCF, in a triple-zeta basis with diffuse functions (quadruple zeta for CCSD(T)), on ωB97X-D3(BJ) structures, with a shared spin–orbit shift and, unless the value is vertical, zero-point energy. A member may never have been made. Each ion has the lowest form that any start reached. Other isomers weren't searched for, and may lie lower. Thresholds of attachment aren't checked against measurements."], "members": [{"member": "e⁻ + SiH(OEt) → Si(OEt) + H⁻", "ωB97M-V": 2.46, "PBE0-D3(BJ)": 2.43, "r²SCAN-D4": 2.35, "B2GP-PLYP-D3(BJ)": 2.57, "CCSD(T)": 2.46}, {"member": "e⁻ + SiH2(OEt) → SiH(OEt) + H⁻", "ωB97M-V": 1.41, "PBE0-D3(BJ)": 1.8, "r²SCAN-D4": 1.87, "B2GP-PLYP-D3(BJ)": 1.8, "CCSD(T)": 1.56}, {"member": "e⁻ + SiH3(OEt) → SiH2(OEt) + H⁻", "ωB97M-V": 3.18, "PBE0-D3(BJ)": 3.13, "r²SCAN-D4": 3.04, "B2GP-PLYP-D3(BJ)": 3.33, "CCSD(T)": 3.22}], "agreement": {"margin": 0.05, "all methods": {"on_each_member's_sign": {"agree": 3, "disagree": 0}, "on_each_pair's_order": {"agree": 3, "disagree": 0}}, "PBE0-D3(BJ) against ωB97M-V": {"on_each_member's_sign": {"agree": 3, "disagree": 0}, "on_each_pair's_order": {"agree": 3, "disagree": 0}, "mean_difference": 0.103, "mean_absolute_difference_as_percent_of_the_mean_size": 6.7, "mean_absolute_difference_in_changes_between_members_as_percent_of_their_mean_size": 24.9}, "r²SCAN-D4 against ωB97M-V": {"on_each_member's_sign": {"agree": 3, "disagree": 0}, "on_each_pair's_order": {"agree": 3, "disagree": 0}, "mean_difference": 0.07, "mean_absolute_difference_as_percent_of_the_mean_size": 10.1, "mean_absolute_difference_in_changes_between_members_as_percent_of_their_mean_size": 33.9}, "B2GP-PLYP-D3(BJ) against ωB97M-V": {"on_each_member's_sign": {"agree": 3, "disagree": 0}, "on_each_pair's_order": {"agree": 3, "disagree": 0}, "mean_difference": 0.217, "mean_absolute_difference_as_percent_of_the_mean_size": 9.2, "mean_absolute_difference_in_changes_between_members_as_percent_of_their_mean_size": 15.8}, "CCSD(T) against ωB97M-V": {"on_each_member's_sign": {"agree": 3, "disagree": 0}, "on_each_pair's_order": {"agree": 3, "disagree": 0}, "mean_difference": 0.0633, "mean_absolute_difference_as_percent_of_the_mean_size": 2.7, "mean_absolute_difference_in_changes_between_members_as_percent_of_their_mean_size": 8.5}}}, {"quantity": "the threshold at 0 K of dissociative ionisation, in eV", "methods_and_checks": ["A threshold is the least energy that an electron has to bring for the parts at rest, with no barrier or resonance calculated, and a negative one means that the step gives out energy. Single points in PySCF, in a triple-zeta basis with diffuse functions (quadruple zeta for CCSD(T)), on ωB97X-D3(BJ) structures, with a shared spin–orbit shift and, unless the value is vertical, zero-point energy. A member may never have been made. Each ion has the lowest form that any start reached. Other isomers weren't searched for, and may lie lower. The check that follows covers only the members that are marked as within it. On 16 measured thresholds of dissociative ionisation (of halomethanes, three hydrides and three carbonyls), ωB97M-V is off by a mean of 0.25 eV (2.1%), which passes the limit of 3% that was set beforehand, as do its trends."], "members": [{"member": "e⁻ + SiH(OEt) → Si(OEt)⁺ + H + 2 e⁻", "ωB97M-V": 9.13, "PBE0-D3(BJ)": 9.24, "r²SCAN-D4": 9.27, "B2GP-PLYP-D3(BJ)": 9.11, "CCSD(T)": 9.27}, {"member": "e⁻ + SiH2(OEt) → SiH(OEt)⁺ + H + 2 e⁻", "ωB97M-V": 10.48, "PBE0-D3(BJ)": 10.54, "r²SCAN-D4": 10.57, "B2GP-PLYP-D3(BJ)": 10.47, "CCSD(T)": 10.63}, {"member": "e⁻ + SiH3(OEt) → SiH2(OEt)⁺ + H + 2 e⁻", "ωB97M-V": 10.72, "PBE0-D3(BJ)": 10.7, "r²SCAN-D4": 10.76, "B2GP-PLYP-D3(BJ)": 10.66, "CCSD(T)": 10.81}], "agreement": {"margin": 0.05, "all methods": {"on_each_member's_sign": {"agree": 3, "disagree": 0}, "on_each_pair's_order": {"agree": 3, "disagree": 0}}, "PBE0-D3(BJ) against ωB97M-V": {"on_each_member's_sign": {"agree": 3, "disagree": 0}, "on_each_pair's_order": {"agree": 3, "disagree": 0}, "mean_difference": 0.05, "mean_absolute_difference_as_percent_of_the_mean_size": 0.6, "mean_absolute_difference_in_changes_between_members_as_percent_of_their_mean_size": 8.2}, "r²SCAN-D4 against ωB97M-V": {"on_each_member's_sign": {"agree": 3, "disagree": 0}, "on_each_pair's_order": {"agree": 3, "disagree": 0}, "mean_difference": 0.09, "mean_absolute_difference_as_percent_of_the_mean_size": 0.9, "mean_absolute_difference_in_changes_between_members_as_percent_of_their_mean_size": 6.3}, "B2GP-PLYP-D3(BJ) against ωB97M-V": {"on_each_member's_sign": {"agree": 3, "disagree": 0}, "on_each_pair's_order": {"agree": 3, "disagree": 0}, "mean_difference": -0.03, "mean_absolute_difference_as_percent_of_the_mean_size": 0.3, "mean_absolute_difference_in_changes_between_members_as_percent_of_their_mean_size": 3.1}, "CCSD(T) against ωB97M-V": {"on_each_member's_sign": {"agree": 3, "disagree": 0}, "on_each_pair's_order": {"agree": 3, "disagree": 0}, "mean_difference": 0.127, "mean_absolute_difference_as_percent_of_the_mean_size": 1.3, "mean_absolute_difference_in_changes_between_members_as_percent_of_their_mean_size": 3.8}}}, {"quantity": "the threshold at 0 K of dissociative attachment, with the electron on what remains, in eV", "methods_and_checks": ["A threshold is the least energy that an electron has to bring for the parts at rest, with no barrier or resonance calculated, and a negative one means that the step gives out energy. Single points in PySCF, in a triple-zeta basis with diffuse functions (quadruple zeta for CCSD(T)), on ωB97X-D3(BJ) structures, with a shared spin–orbit shift and, unless the value is vertical, zero-point energy. A member may never have been made. Each ion has the lowest form that any start reached. Other isomers weren't searched for, and may lie lower. Thresholds of attachment aren't checked against measurements."], "members": [{"member": "e⁻ + SiH(OEt) → Si(OEt)⁻ + H", "ωB97M-V": 2.87, "PBE0-D3(BJ)": 2.47, "r²SCAN-D4": 2.41, "B2GP-PLYP-D3(BJ)": 2.71, "CCSD(T)": 2.74}, {"member": "e⁻ + SiH2(OEt) → SiH(OEt)⁻ + H", "ωB97M-V": 1.91, "PBE0-D3(BJ)": 1.89, "r²SCAN-D4": 1.96, "B2GP-PLYP-D3(BJ)": 2.01, "CCSD(T)": 1.94}, {"member": "e⁻ + SiH3(OEt) → SiH2(OEt)⁻ + H", "ωB97M-V": 2.55, "PBE0-D3(BJ)": 2.5, "r²SCAN-D4": 2.56, "B2GP-PLYP-D3(BJ)": 2.66, "CCSD(T)": 2.61}], "agreement": {"margin": 0.05, "all methods": {"on_each_member's_sign": {"agree": 3, "disagree": 0}, "on_each_pair's_order": {"agree": 2, "disagree": 1}}, "PBE0-D3(BJ) against ωB97M-V": {"on_each_member's_sign": {"agree": 3, "disagree": 0}, "on_each_pair's_order": {"agree": 2, "disagree": 0, "too_close_to_tell": 1}, "mean_difference": -0.157, "mean_absolute_difference_as_percent_of_the_mean_size": 6.4, "mean_absolute_difference_in_changes_between_members_as_percent_of_their_mean_size": 39.6}, "r²SCAN-D4 against ωB97M-V": {"on_each_member's_sign": {"agree": 3, "disagree": 0}, "on_each_pair's_order": {"agree": 2, "disagree": 1}, "mean_difference": -0.133, "mean_absolute_difference_as_percent_of_the_mean_size": 7.1, "mean_absolute_difference_in_changes_between_members_as_percent_of_their_mean_size": 53.1}, "B2GP-PLYP-D3(BJ) against ωB97M-V": {"on_each_member's_sign": {"agree": 3, "disagree": 0}, "on_each_pair's_order": {"agree": 2, "disagree": 0, "too_close_to_tell": 1}, "mean_difference": 0.0167, "mean_absolute_difference_as_percent_of_the_mean_size": 5.0, "mean_absolute_difference_in_changes_between_members_as_percent_of_their_mean_size": 28.1}, "CCSD(T) against ωB97M-V": {"on_each_member's_sign": {"agree": 3, "disagree": 0}, "on_each_pair's_order": {"agree": 3, "disagree": 0}, "mean_difference": -0.0133, "mean_absolute_difference_as_percent_of_the_mean_size": 3.0, "mean_absolute_difference_in_changes_between_members_as_percent_of_their_mean_size": 19.8}}}]}